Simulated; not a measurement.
{"formula": "Li2Se", "space_group": "Fm-3m", "property": "relaxed structure and ground state", "method": {"name": "LAK", "program": "VASP 6.6.1", "in_general": "The crystal is relaxed with density functional theory in VASP, a plane-wave PAW code, using LAK, a meta-GGA functional, with spin. DFT starts from a learned potential's guess (PET-MAD or PET-OMat) where that lies near the starting structure, and from the starting structure too where the guess goes far. A few collinear magnetic orders are tried wherever a moment survives, and the relaxation keeps the starting symmetry unless such an order lowers it. All this is at 0 K, for perfectly ordered crystals, without zero-point energy, spin–orbit coupling, a Hubbard U or long-range dispersion forces. VASP gives the energies, forces and stresses, and our own optimiser moves the atoms and the cell, with the stress corrected for the finite cutoff."}, "values": {"volume_Å3_per_atom": 18.22, "density_g_per_cm3": 2.82, "formation_energy_eV_per_atom": -1.379, "band_gap_eV": 3.85, "least_direct_gap_eV": 4.52, "magnetic_order": "none"}, "structure": {"cell": {"a": 6.025}, "sites": [["Li", "8c", 0.25, 0.25, 0.25], ["Se", "4a", 0, 0, 0]], "relaxed_in": "LAK", "starting_structure": "a measured one from the Crystallography Open Database", "before_relaxation": {"space_group": "Fm-3m", "cell": {"a": 6.005}, "sites": [["Li", "8c", 0.25, 0.25, 0.25], ["Se", "4a", 0, 0, 0]]}}, "measured": ["Measured at an unlisted temperature: a = 6.005 Å (Zintl et al., Zeitschrift für Elektrochemie und angewandte physikalische Chemie 40, 588, 1934; COD 1011373). Cells that old were often given in kX units, and so may be 0.2% too short. The relaxed volume is 1.0% larger."], "notes_on_the_results": {"notes": ["Relaxed Li₂Se: space group Fm-3m, 3 atoms in the primitive cell, 18.22 Å³ per atom, 2.82 g/cm³", "Neighbours: Li has 4 Se at 2.61 Å [LiSe₄ tetrahedron]. Se has 8 Li at 2.61 Å [SeLi₈ cube]. The shortest Li–Li distance is 3.01 Å.", "Formation energy: −1.379 eV per atom, from bcc Li (space group Im-3m) and trigonal Se (space group P3_121).", "Magnetism: no moments survive from a start with parallel spins.", "Band gap (LAK): 3.85 eV, indirect, from Γ to X. The least direct gap is 4.52 eV, at Γ."]}, "run_times": {"this_calculation": ["VASP, LAK single point, 2 runs (3 atoms): 33 s (7×7×7 k-mesh) and 34 s (5×5×5 k-mesh, spin-polarised, light settings) on 4 vCPUs (Intel Xeon).", "The learned potential PET-OMat, finite-difference Hessian to precondition DFT's relaxation (3 atoms): 13 s on 4 vCPUs (AMD EPYC).", "VASP, LAK relaxation (3 atoms, 5×5×5 k-mesh, 2 steps): 53 s on 4 vCPUs (Intel Xeon).", "VASP, LAK single point with band energies (3 atoms, 6×6×6 k-mesh, bands at 52 k-points): 76 s on 4 vCPUs (Intel Xeon).", "Together these used 14 vCPU-minutes."]}}